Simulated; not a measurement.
{"formula": "Ba2SiS4", "space_group": "Pnma", "property": "large polarons", "method": {"name": "r²SCAN+rVV10, by Fröhlich's model and Feynman's solution of it, from the band masses, the Born charges and the vibrations at Γ, with the response to a field in r²SCAN", "program": "dft", "known_error": "In our tests on six simple semiconductors and halides, the electrons' coupling lay within 20% of the value that follows from measurements in five (listed by Devreese, arXiv:cond-mat/0004497) and was half of it in CuCl (whose measured phonon we took from memory), and holes, edges of d or f bands and compounds of Pb, Bi or Po weren't tested."}, "notes": ["Masses are in electron masses, at the polar phonons' energy from each band edge, and α is the Fröhlich coupling. The model leaves out short-range forces, which can trap a carrier whatever its α.", "Here k is in the reciprocal vectors of the cell that is given.", "The remaining notes are on the crystal's structure and ground state.", "The gap in r²SCAN+rVV10 is typically 20 to 30% too narrow, by our tests."], "structure": {"cell": {"a": 8.924, "b": 6.758, "c": 12.035}, "sites": [["Ba", "4c", 0.0204, 0.25, 0.1709], ["Ba", "4c", 0.367, 0.25, 0.911], ["Si", "4c", 0.2677, 0.25, 0.5759], ["S", "4c", 0.003, 0.25, 0.9024], ["S", "4c", 0.1911, 0.25, 0.409], ["S", "8d", 0.1747, 0.5058, 0.6475]], "relaxed_in": "r²SCAN+rVV10", "starting_structure": "a calculated one from the Materials Project"}, "values": {"electron_frohlich_coupling": 3.14, "electron_polaron_binding_meV": 79, "electron_polaron_mass_m_e": 1.9, "hole_frohlich_coupling": null, "hole_polaron_binding_meV": null, "hole_polaron_mass_m_e": null, "mean_longitudinal_polar_phonon_meV": 24}, "ground_state": {"method": "r²SCAN+rVV10", "program": "dft", "energy_above_hull_meV_per_atom": 0, "magnetic_order": "none"}, "notes_on_the_results": {"notes": ["ε∞ is 4.77 and ε₀ is 14.7, and 1/ε∞ − 1/ε₀, as a mean over directions, is 0.141. The longitudinal polar modes that screen most lie between 12 and 71 meV. One mean stands for them only roughly.", "Electrons, at a point near k = (0, 0, 0.11): the conductivity mass is 0.75, and α uses ⟨√m⟩² = 0.80. Summed over the polar modes, α is 3.14, and with a mean phonon of 24 meV the length √(ħ/2mω) is 14.1 Å. The polaron is bound by 78.6 meV, and its mass is 1.9. With the band's anisotropy, the coupling adds to the polaron's mass, to first order, as α = 4.15 would in a round band. By direction and band, the masses run from about 0.33 to 3.1 or more, so one mass stands for them only roughly.", "Holes, at a point near k = (0.2, 0, 0): the conductivity mass is 1.2, and α uses ⟨√m⟩² = 1.3. Summed over the polar modes, α is 3.93, and with a mean phonon of 24 meV the length √(ħ/2mω) is 11.1 Å. The polaron is bound by 100 meV, and its mass is 4.1. With the band's anisotropy, the coupling adds to the polaron's mass, to first order, as α = 5.03 would in a round band. By direction and band, the masses run from about 0.58 to 7.4 or more, so one mass stands for them only roughly. The conductivity mass and the polaron's mass are unsure, since they depend on how the band is interpolated and averaged between the calculated directions. The band is no ellipsoid, and by a rough estimate its warping could change the polaron's mass by over a fifth. None of these numbers for the holes counts as a value, since in r²SCAN+rVV10 another valley at a point near k = (0, 0.1, 0.01), or a flat stretch of the band, lies within 0.05 eV of their edge, and the model leaves that out.", "Each band within 0.12 eV of an edge is calculated out to 0.4 Å⁻¹ from it, and interpolated smoothly between the calculated directions. The conductivity mass is from the carriers' mean squared speed in those bands, by Boltzmann's weights. Their kT is set to two fifths of the phonons' energy, so that a parabolic band's current would be carried at that energy.", "For the coupling and the range of masses, a band is taken as a parabola in each direction, which understates α and the polaron's mass where it flattens further out. Where it doesn't reach the phonons' energy, the parabola is fitted where it comes nearest to that, and is rough. In the coupling, a split-off band counts by its Boltzmann factor at 300 K, or is left out if it's over 0.04 eV away and flat in some direction. A polaron's mass is the conductivity mass times the factor that Feynman's whole solution gives for the ellipsoid that best fits its band."]}, "run_times": {"this_property": ["r²SCAN+rVV10 finite-difference Γ-point phonons with their ground state (28 atoms, 18 k-points): 2.9 min on 16 vCPUs (AMD EPYC).", "r²SCAN DFPT permittivity and Born charges with their ground state (28 atoms, 18 k-points, 18-point k-mesh for the density and further k-points of its own for the field's response): 80 s on 16 vCPUs (AMD EPYC).", "r²SCAN+rVV10 single point with band energies, 4 runs (28 atoms, 18 k-points): from 6 s (bands at 10 k-points) to 39 s (bands at 106 k-points) on 16 vCPUs (AMD EPYC), summing to 91 s.", "r²SCAN+rVV10 single point with band energies, 9 runs (28 atoms, 18 k-points): from 12 s (bands at 1 k-point) to 89 s (bands at 10 k-points) on 4 vCPUs, summing to 6.7 min.", "Together these used 2.0 vCPU-hours."]}}